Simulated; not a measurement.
{"formula": "Bi2MgSe4", "space_group": "R-3m", "property": "point defect", "of": {"defect": "interstitial H"}, "method": {"name": "r²SCAN+rVV10 supercell at one k-point, searched from several starting structures in PBEsol, corrected for its size, and set against HSE06's band edges", "program": "VASP 6.6.1, with our DFT code for the band edges and the permittivity, and pydefect 0.10.1 for the correction", "known_error": "Hydrogen's levels were 0.07 eV from measured ones on average in eight semiconductors; formation energies were 0.5 eV off for Schottky and Frenkel pairs, nearly all in halides, and a like calculation of neutral oxygen vacancies was 0.8 eV off."}, "notes": ["Charges from +1 to −1 were calculated, in a supercell of 49 atoms whose images lie 10.8 Å apart. There, at one mean-value k-point, away from Γ, VASP relaxed twelve defect structures with PBEsol, and then, with r²SCAN+rVV10, the best at each charge that the defect held. A relaxation stops, often at its first step in the second functional, once it is predicted to gain under 4 meV more in the first or 8 meV in the second, and that gain is counted. One that runs out of steps may have up to 50 meV left. The size correction (after Kumagai and Oba) uses a static permittivity of 14 to 53 by axis.", "H₂ is taken as no richer than at 1000 K and 1 bar, and all else is at 0 K.", "Only its likeliest places were calculated, so a lower one may have been missed. Only the nearest neighbours are listed, so longer bonds may be left out.", "The remaining notes are on the crystal's structure and ground state.", "The ground state's two gaps alone don't show whether spin–orbit coupling has inverted the bands.", "Without spin–orbit coupling, the gap in r²SCAN+rVV10 of a compound of Pb, Bi or Po can be far wider than the real one, as it is in PbTe and Bi₂Te₃.", "With spin–orbit coupling a gap in r²SCAN+rVV10 is usually too narrow, unless the bands are inverted, so it needn't be nearer the real one than the gap without."], "structure": {"cell": {"a": 4.072, "c": 39.001}, "sites": [["Mg", "3a", 0, 0, 0], ["Bi", "6c", 0, 0, 0.4226], ["Se", "6c", 0, 0, 0.1296], ["Se", "6c", 0, 0, 0.2958]], "relaxed_in": "r²SCAN+rVV10", "starting_structure": "a guess, made by putting other elements into a known structure and scaling its cell"}, "values": {"host_band_gap_eV": 1.2, "stable_charges": [1, -1], "transition_levels": [{"charges": "+1/-1", "above_valence_band_eV": 0.88, "below_conduction_band_eV": 0.32}], "formation_energy_with_fermi_level_at_valence_band_top_eV": {"+1": 0.86, "-1": 2.62}, "formation_energy_with_fermi_level_in_mid_gap_eV": 1.46, "growth_for_these_energies": {"favours_the_defect": "most", "chemical_potentials_from_elements_at_0_K_eV": {"H": -0.71}, "in_equilibrium_with": ["H₂ gas at 1000 K and 1 bar"]}}, "ground_state": {"method": "r²SCAN+rVV10", "program": "our DFT code", "energy_above_hull_meV_per_atom": 12, "magnetic_order": "none"}, "notes_on_the_results": {"notes": ["Aligned by the mean electrostatic potential, HSE06's valence-band top lies 0.17 eV below r²SCAN+rVV10's, and its conduction-band bottom 0.02 eV above r²SCAN+rVV10's, whose gap is 1.01 eV with the supercell's settings. These values leave out spin–orbit coupling, which narrows the ground state's gap by 0.65 eV. Unless it is said below, a deep level stays put while those edges move, so its depth changes by that edge's shift.", "The level (+1/−1) takes more than one electron at once (negative U), and there the charge 0 lies 0.31 eV higher by a hydrogen-like estimate.", "At a charge of +1, it has 1 Se at 1.54 Å. At a charge of −1, it has 1 Bi at 1.82 Å, and one Bi atom has moved 1.0 Å towards it."]}, "run_times": {"this_property": ["Our DFT code, r²SCAN single point, 2 runs (7 atoms): 7 s (64 k-points) and 13 s (256 k-points) on 4 vCPUs (AMD EPYC).", "Our DFT code, r²SCAN single point with band energies, 2 runs (7 atoms, 64 k-points): 6 s (bands at 3 k-points) and 12 s (bands at 48 k-points) on 4 vCPUs (AMD EPYC).", "Our DFT code, HSE06 single point with band energies (7 atoms, 100 k-points, bands at 3 k-points): 56 s on 16 vCPUs (AMD EPYC).", "Our DFT code, r²SCAN single point with band energies (7 atoms, 98 k-points, bands at 4 k-points): 7 s on 4 vCPUs (AMD EPYC).", "Our DFT code, r²SCAN DFPT Γ-point phonons, permittivity and Born charges with their ground state (7 atoms, 128 k-points, 432-point k-mesh for the density and further k-points of its own for the field's response): 67 s on 16 vCPUs (AMD EPYC).", "pydefect, finite-size charge corrections, 12 runs: 2 to 3 s each on 4 vCPUs, summing to 27 s.", "Its runs, timed or not, include those on the perfect crystal, and any on an element, but not those behind its hull of competing phases."]}}